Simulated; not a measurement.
{"defect": "W in place of Hf", "place": "0.3 Å into the amorphous HfO₂ from interface 2, amorphous HfO₂ over amorphous SiO₂", "stack": "amorphous HfO₂ on amorphous SiO₂", "series": ["an impurity on one Hf site of amorphous HfO₂ (at atom Hf21) in a stack of amorphous HfO₂ on amorphous SiO₂, by its element"], "model": "The clean cell has 225 atoms and is 11.0 × 11.0 Å in the plane. It repeats 12 Å of amorphous HfO₂ and 12 Å of amorphous SiO₂, with no vacuum. The periodic stack has 12 Å of amorphous HfO₂ and 12 Å of amorphous SiO₂, with two abrupt interfaces and no hydrogen. Both glasses were melted and quenched together, with walls to keep their cations from mixing, on the learned potential NEP89, and then annealed on the learned potential PET-MAD, while a restraint kept the layers from polarising along the normal. This one was chosen from 12 that r²SCAN relaxed, by their energies, gaps, built-in fields and odd coordinations. r²SCAN aged it by keeping whichever of 441 local disturbances lowered it, and relaxed its atoms and its period at a fixed area. It is one model of many possible local structures.", "method": "Plane-wave PAW DFT in our DFT code, with waves that fade out about a cutoff of 510 eV and end at 561, the one k-point (¼, ¼, ¼) and 0.01 eV of Gaussian smearing. The meta-GGA r²SCAN and the screened hybrid HSE06 each relaxed all the atoms, at a fixed lattice. The learned potential PET-MAD, which knows no charge, relaxed 40 starts near this site and proposed 15 forms. Rough neutral single points, and then the relaxed states' orbitals, suggested which charges could be stable with the Fermi level between about -0.5 and 7.0 eV on HSE06's scale below. No charge past ±4 was tried, nor past ±2 in a cell that differs from the clean one only by an O atom or an added H. r²SCAN relaxed the likeliest forms, and some that were built by rule, with the charge +4, +3, +2, +1, 0, −1, −2, −3 or −4. In each charge that it held, it also relaxed any new form among the lowest two that another learned potential found from those forms and 32 or more distortions. That search had two rounds, whose starts and forms are counted together, repeats included. The second had more and other distortions, and handed up to twice as many forms to r²SCAN. HSE06 relaxed the lowest of them and further starts, with the charge +2, +1, 0, −1, −2, −3 or −4. Each charge's lowest state was then solved again, in every functional, with a free spin and a search for lower electronic states. A charge counts only if it stays at the defect. Its periodic images are removed by this study's own solution of Komsa and Pasquarello's model, with a Gaussian charge and a fitted dipole between layers of calculated permittivity, lined up at the far atoms. As a check, HSE06 relaxed each state again in a cell of twice the area, without that search. A layer's band edges are calculated apart, in the same functional on a k-mesh, and lined up by the potential at its inner atoms. They are the bulk material's, and lack a thin layer's confinement, though a monolayer's are those of the lone sheet. A crystal's have r²SCAN's shift from spin–orbit coupling, which nothing else has, and a glass's lie in the tails of its bands. No energy has vibrations or temperature.", "known_errors": "Against 10 measured levels of dangling bonds at Si and SiC under SiO₂, HSE06 was 0.58 eV off on average (28% of the gap). That failed our check, as it did no better between like cases than predicting no change. On Si its +1/0 levels were on average 0.31 eV too low (28%), and its 0/−1 levels 0.13 eV too high (12%). On SiC those of a C adatom over a second-layer C, which may not be the measured centre, were 2.01 eV too high (62%). Against 46 measured levels of main-group defects in bulk crystals, placed in the middle of such stacks' channels, HSE06 gave a value for 43, and was 0.13 eV off on average (7% of the gap). That missed our marks, but beat predicting no change between like cases. Against 24 measured levels of transition metals placed likewise, HSE06 was 0.18 eV off on average (13% of the gap). That passed our check. Against 9 measured levels in insulators, which are less surely assigned, HSE06 gave a value for 7, and was 0.54 eV off on average (8% of the insulator's calculated gap), mostly too low. That missed our marks, but beat predicting no change between like cases. Against 36 measured valence offsets at insulators, HSE06 was 0.73 eV off on average (36% of their size), mostly too low. That missed our marks, but beat predicting no change between like cases. HSE06's isotropic hyperfine couplings were a median of 22% from 9 measured ones. That missed our marks, but beat predicting no change between like cases. This stack's HSE06 barrier for holes from amorphous HfO₂ into amorphous SiO₂, as a mean over its interfaces, is 0.37 eV (36%) under the median of 2 laboratories' measurements. A 4×4 k-mesh moved r²SCAN's formation energies of seven defects by up to 0.03 eV (about 1%) in a stack on Si that is 12 Å wide, and a Si vacancy's by 0.18 eV (about 5%) in one of 11 Å. The search for forms had one round unless the method says two, and it can miss a lower one, above all in a glass. After one round, a harder search put some charge over 0.1 eV lower in r²SCAN in 18 of 70 random defects, by 0.55 eV on average (19% of those formation energies) and up to 1.3. After two, a third round did so in 8 of 50 others, by 0.47 eV on average (23% of those formation energies) and up to 1.0. A state with fewer than two unpaired electrons had our DFT code's light search for lower electronic states, and its standard one lowered none of 180 such states. In 139 defects, VASP's r²SCAN levels on the same structures differed by 0.02 eV on average (0.8% of the first layer's HSE06 gap).", "notes": ["In HSE06 these atoms have left their sites in the clean stack, by up to 1.8 Å: in charge −2, −3 and −4, O170. The energies and levels of such a charge include that rearrangement.", "In charge +2 the atoms ended in different forms in HSE06 and r²SCAN, so part of their difference is one of structure.", "In HSE06's charge −2, −3 and −4 the stack has rebonded well beyond the defect, and an atom over 5 Å away has moved by over 1 Å. Its energy and levels include that rearrangement.", "In a cell of twice the area, charge +1 relaxed to other bonds, which is part of its change there.", "In HSE06's charge +2, −2, −3 and −4 the atoms that have moved or rebonded reach nearly or right across the cell, so that form may need its own periodic images. ", "A level within about 1 eV of an edge of amorphous HfO₂ may be that of a carrier which the glass traps by itself, beside the defect."], "conventions": "Edges, levels and orbitals count from each functional's own valence edge of amorphous HfO₂, where that layer comes nearest to the defect. A formation energy has the Fermi level there, and exchanges atoms with bcc W and hcp Hf. A solid element has its r²SCAN structure, a dense k-mesh, and no spin unless it's Cr, Mn, Fe, Co or Ni. A hybrid's energy for a metal is a doubtful zero, as the program often warned there of an unstable state, and its search lowered Co and Ni by 0.1 to 0.3 eV an atom. Atoms keep their numbers in the clean stack. The near atoms' places count from the defect's centre, with z across the layers. Each is at its periodic image nearest that, so a bond may cross the cell's edge. An IAO charge is an atom's charge in our DFT code's intrinsic atomic orbitals. A distortion includes any shift of whole layers against each other, which so small a cell can exaggerate.", "the_site_in_the_clean_stack_in_HSE06": {"atoms": [{"atom": "Hf21", "bonds_angstrom": ["O 2.034", "O 2.037", "O 2.109", "O 2.109", "O 2.209", "O 2.269", "O 2.329"], "iao_charge": 1.64}]}, "band_edges_eV": {"HSE06": {"amorphous HfO₂": {"valence": 0.0, "conduction": 5.55}, "amorphous SiO₂": {"valence": -0.47, "conduction": 7.0}}, "HISS": {"amorphous HfO₂": {"valence": 0.0, "conduction": 6.36}, "amorphous SiO₂": {"valence": -0.58, "conduction": 7.96}}, "TASK": {"amorphous HfO₂": {"valence": 0.0, "conduction": 5.32}, "amorphous SiO₂": {"valence": -0.49, "conduction": 8.01}}, "r²SCAN": {"amorphous HfO₂": {"valence": 0.0, "conduction": 4.44}, "amorphous SiO₂": {"valence": -0.39, "conduction": 5.97}}}, "lowest held charges as the Fermi level rises through the gap of amorphous HfO₂": {"HSE06": ["+2", "+1", "0", "−1", "−2", "−3", "−4"], "HISS": ["+2", "+1", "0", "−1", "−2", "−3", "−4"], "TASK": ["+2", "+1", "0", "−2", "−3", "−4"], "r²SCAN": ["+2", "+1", "0", "−2", "−3"]}, "charge_transition_levels": [{"charges": "+2/+1", "eV": {"HSE06": 2.57, "HISS": 2.87, "TASK": 2.18, "r²SCAN": 1.87}, "against amorphous HfO₂": {"in the gap": ["HSE06", "HISS", "TASK", "r²SCAN"]}, "in_HSE06": {"both_charges_can_be_the_lowest": true, "mass_weighted_distortion_angstrom_root_u": 20.5, "note": "The two charges differ in their bonds, so the distortion and any relaxation energy include that rebonding, which may have a barrier.", "from the edges of amorphous HfO₂, eV": {"over_valence": 2.57, "under_conduction": 2.99}, "from the edges of amorphous SiO₂, eV": {"over_valence": 3.03, "under_conduction": 4.44}, "at the fixed atoms of charge +2": {"vertical_level_eV": 4.51, "relaxation_energy_eV": 1.95}, "at the fixed atoms of charge +1": {"vertical_level_eV": 1.05, "relaxation_energy_eV": 1.52}}}, {"charges": "+1/0", "eV": {"HSE06": 3.24, "HISS": 3.62, "TASK": 2.8, "r²SCAN": 2.54}, "against amorphous HfO₂": {"in the gap": ["HSE06", "HISS", "TASK", "r²SCAN"]}, "in_HSE06": {"both_charges_can_be_the_lowest": true, "mass_weighted_distortion_angstrom_root_u": 15.5, "note": "The two charges differ in their bonds, so the distortion and any relaxation energy include that rebonding, which may have a barrier.", "from the edges of amorphous HfO₂, eV": {"over_valence": 3.24, "under_conduction": 2.31}, "from the edges of amorphous SiO₂, eV": {"over_valence": 3.71, "under_conduction": 3.76}, "at the fixed atoms of charge +1": {"vertical_level_eV": 4.81, "relaxation_energy_eV": 1.57}, "at the fixed atoms of charge 0": {"vertical_level_eV": 1.88, "relaxation_energy_eV": 1.37}, "eV in a cell of twice the area": 3.25}}, {"charges": "0/−1", "eV": {"HSE06": 4.06, "HISS": 4.66, "TASK": 4.16, "r²SCAN": 3.33}, "against amorphous HfO₂": {"in the gap": ["HSE06", "HISS", "TASK", "r²SCAN"]}, "in_HSE06": {"both_charges_can_be_the_lowest": true, "mass_weighted_distortion_angstrom_root_u": 19.8, "note": "The two charges differ in their bonds, so the distortion and any relaxation energy include that rebonding, which may have a barrier.", "from the edges of amorphous HfO₂, eV": {"over_valence": 4.06, "under_conduction": 1.49}, "from the edges of amorphous SiO₂, eV": {"over_valence": 4.53, "under_conduction": 2.94}, "at the fixed atoms of charge 0": {"vertical_level_eV": 5.87, "relaxation_energy_eV": 1.8}, "at the fixed atoms of charge −1": {"vertical_level_eV": 2.44, "relaxation_energy_eV": 1.63}, "eV in a cell of twice the area": 4.12}}, {"charges": "0/−2", "eV": {"HSE06": 4.14, "HISS": 4.81, "TASK": 3.64, "r²SCAN": 3.3}, "against amorphous HfO₂": {"in the gap": ["HSE06", "HISS", "TASK", "r²SCAN"]}}, {"charges": "−1/−2", "eV": {"HSE06": 4.21, "HISS": 4.96, "TASK": 3.12, "r²SCAN": 3.26}, "against amorphous HfO₂": {"in the gap": ["HSE06", "HISS", "TASK", "r²SCAN"]}, "in_HSE06": {"both_charges_can_be_the_lowest": true, "mass_weighted_distortion_angstrom_root_u": 22.8, "note": "The two charges differ in their bonds, so the distortion and any relaxation energy include that rebonding, which may have a barrier.", "from the edges of amorphous HfO₂, eV": {"over_valence": 4.21, "under_conduction": 1.34}, "from the edges of amorphous SiO₂, eV": {"over_valence": 4.68, "under_conduction": 2.79}, "at the fixed atoms of charge −1": {"vertical_level_eV": 5.72, "relaxation_energy_eV": 1.51}, "at the fixed atoms of charge −2": {"vertical_level_eV": 1.68, "relaxation_energy_eV": 2.53}}}, {"charges": "−2/−3", "eV": {"HSE06": 4.36, "HISS": 5.01, "TASK": 3.97, "r²SCAN": 3.59}, "against amorphous HfO₂": {"in the gap": ["HSE06", "HISS", "TASK", "r²SCAN"]}, "in_HSE06": {"both_charges_can_be_the_lowest": true, "mass_weighted_distortion_angstrom_root_u": 3.2, "from the edges of amorphous HfO₂, eV": {"over_valence": 4.36, "under_conduction": 1.2}, "from the edges of amorphous SiO₂, eV": {"over_valence": 4.83, "under_conduction": 2.65}, "at the fixed atoms of charge −2": {"vertical_level_eV": 5.49, "relaxation_energy_eV": 1.13}, "at the fixed atoms of charge −3": {"vertical_level_eV": 3.2, "relaxation_energy_eV": 1.15}}}, {"charges": "−3/−4", "eV": {"HSE06": 5.5, "HISS": 6.28, "TASK": 4.96, "r²SCAN": 4.69}, "against amorphous HfO₂": {"in the gap": ["HSE06", "HISS", "TASK"], "over the conduction edge": ["r²SCAN"]}, "in_HSE06": {"both_charges_can_be_the_lowest": true, "mass_weighted_distortion_angstrom_root_u": 2.4, "from the edges of amorphous HfO₂, eV": {"over_valence": 5.5, "under_conduction": 0.05}, "from the edges of amorphous SiO₂, eV": {"over_valence": 5.97, "under_conduction": 1.5}, "at the fixed atoms of charge −3": {"vertical_level_eV": 6.23}, "at the fixed atoms of charge −4": {"vertical_level_eV": 4.48, "relaxation_energy_eV": 1.02}}}], "U = E(q+1) + E(q−1) − 2E(q), in eV, by q": {"+1": {"HSE06": 0.68, "HISS": 0.75, "TASK": 0.62, "r²SCAN": 0.68}, "0": {"HSE06": 0.82, "HISS": 1.04, "TASK": 1.36, "r²SCAN": 0.79}, "−1": {"HSE06": 0.15, "HISS": 0.3, "TASK": -1.04, "r²SCAN": -0.07}, "−2": {"HSE06": 0.14, "HISS": 0.05, "TASK": 0.85, "r²SCAN": 0.32}, "−3": {"HSE06": 1.15, "HISS": 1.27, "TASK": 1.0, "r²SCAN": 1.11}}, "charge_states": [{"charge": "+2", "formation_energy_eV": {"HSE06": 0.43, "HISS": -0.25, "r²SCAN": 1.87}, "in_HSE06": {"net_spin_moment_mu_B": 0, "atoms": [{"atom": "W226", "bonds_angstrom": {"O170": 1.817, "O102": 1.824, "O62": 1.845, "O85": 1.904, "O187": 1.993, "O115": 2.074}, "iao_charge": 2.08}, {"atom": "Hf5", "bonds_angstrom": {"O183": 2.043, "O218": 2.058, "O54": 2.063, "O213": 2.087, "O212": 2.103, "O63": 2.219}, "iao_charge": 1.63, "iao_charge_in_the_clean_stack": 1.62}, {"atom": "O170", "bonds_angstrom": {"Si138": 1.662, "W226": 1.817}, "bond_angles_degrees": [143.2], "iao_charge": -0.73, "iao_charge_in_the_clean_stack": -0.86}, {"atom": "O214", "bonds_angstrom": {"Hf16": 1.939, "Hf4": 2.013}, "bond_angles_degrees": [124.2], "iao_charge": -0.8, "iao_charge_in_the_clean_stack": -0.82}, {"atom": "Hf16", "bonds_angstrom": {"O208": 1.938, "O214": 1.939, "O59": 1.949, "O112": 1.957}, "bond_angles_degrees": [94.6, 102.0, 102.1, 103.8, 118.5, 131.7], "iao_charge": 1.59, "iao_charge_in_the_clean_stack": 1.61}, {"atom": "O102", "bonds_angstrom": {"W226": 1.824, "Hf15": 2.144}, "bond_angles_degrees": [104.4], "iao_charge": -0.71, "iao_charge_in_the_clean_stack": -0.79}, {"atom": "Hf18", "bonds_angstrom": {"O119": 1.969, "O181": 2.101, "O73": 2.11, "O86": 2.119, "O84": 2.171, "O171": 2.188}, "iao_charge": 1.6, "iao_charge_in_the_clean_stack": 1.58}, {"atom": "O55", "bonds_angstrom": {"Hf15": 1.964, "Hf22": 1.98}, "bond_angles_degrees": [134.3], "iao_charge": -0.76, "iao_charge_in_the_clean_stack": -0.8}], "new_bonds_angstrom": {"Hf15–O115": 2.42, "Hf22–O216": 2.16, "Hf37–O186": 2.58, "O62–W226": 1.84, "O85–W226": 1.9, "O102–W226": 1.82, "O115–W226": 2.07, "Si132–O205": 1.79, "O170–W226": 1.82, "O187–W226": 1.99}, "broken_bonds_angstrom": {"Hf5–O170": 3.66, "Hf5–O214": 3.2, "Hf16–O102": 2.99, "Hf18–O55": 2.84, "Hf28–O212": 3.06, "Hf32–O54": 3.25, "O62–Si132": 3.42}, "largest_move_of_a_host_atom_angstrom": {"within 5 Å": 1.13, "beyond": 0.98}, "localised_orbitals": [{"eV": 3.95, "spin": "both", "filling": 0.0, "share_on_the_near_atoms": 0.96, "largest_shares": {"W226": 0.55, "O102": 0.09, "O62": 0.09}}, {"eV": 4.15, "spin": "both", "filling": 0.0, "share_on_the_near_atoms": 0.95, "largest_shares": {"W226": 0.54, "O170": 0.11, "O62": 0.1}}, {"eV": 4.17, "spin": "both", "filling": 0.0, "share_on_the_near_atoms": 0.95, "largest_shares": {"W226": 0.54, "O102": 0.11, "O85": 0.09}}], "included_correction_for_periodic_images_eV": 0.16, "near_atoms_angstrom": {"W226": [0.2, 0.24, -0.16], "O102": [0.74, -1.07, 0.98], "O62": [-1.06, -0.74, -1.08], "O115": [-1.28, 0.44, 1.28], "O170": [1.58, -0.01, -1.31], "O85": [-0.47, 1.9, -0.82], "O187": [0.85, 1.5, 1.25], "Si150": [-1.58, -2.29, -0.72], "Hf15": [0.32, -0.29, 2.94], "O216": [-2.17, -2.15, 0.79], "O208": [-0.23, -3.12, -0.73], "Hf31": [-1.01, 2.52, 1.83], "Si138": [2.72, -1.12, -1.79], "O63": [2.5, 0.27, 2.59], "Si146": [-1.51, 3.09, -1.24], "O213": [3.55, -1.54, -0.48], "O55": [-0.64, -1.89, 3.55], "Hf16": [1.02, -4.0, 0.45], "O54": [4.04, 1.19, 0.22], "Hf5": [4.08, -0.57, 1.29], "Si132": [-3.76, 1.19, -1.95], "Hf22": [-1.94, -3.12, 2.71], "O214": [2.77, -3.48, 1.1], "O112": [-0.03, -4.21, 2.09], "O73": [1.18, -0.61, 4.73], "O59": [0.81, 5.25, -0.38], "O218": [4.08, -1.47, 3.15], "O183": [-5.17, 0.35, 1.82], "Hf4": [4.46, -3.61, 0.0], "O212": [5.44, -2.18, 1.2], "Hf18": [0.84, -2.31, 5.94], "O181": [2.83, -2.45, 5.26], "O84": [1.17, -4.35, 5.28], "O171": [-0.51, -1.0, 7.05], "O86": [-0.16, -3.7, 7.19], "O119": [1.79, -1.98, 7.63]}}, "higher_forms_without_the_electronic_search": {"HSE06": [{"eV_higher": 0.08, "net_spin_moment_mu_B": 0, "new_bonds_angstrom": {"Hf16–O225": 2.32, "Hf22–O216": 2.21, "O62–W226": 2.19, "O85–W226": 1.89, "O102–W226": 1.83, "O115–W226": 1.97, "O170–W226": 1.8, "O187–W226": 1.84}, "broken_bonds_angstrom": {"Hf5–O170": 3.48, "Hf16–O102": 3.05, "Hf28–O212": 2.98, "Hf31–O85": 3.01}}], "r²SCAN": [{"eV_higher": 0.39, "net_spin_moment_mu_B": 0, "new_bonds_angstrom": {"Hf22–O216": 2.52, "O62–W226": 2.19, "O85–W226": 1.92, "O102–W226": 1.99, "O115–W226": 1.93, "O170–W226": 1.82, "O187–W226": 1.94, "O208–W226": 2.32}, "broken_bonds_angstrom": {"Hf5–O170": 3.19, "Hf22–O102": 3.23, "Hf31–O85": 2.94}}, {"eV_higher": 0.85, "net_spin_moment_mu_B": 0, "new_bonds_angstrom": {"Hf15–O115": 2.48, "Hf16–O225": 2.32, "Hf22–O216": 2.13, "Hf37–O186": 2.43, "O62–W226": 1.9, "O85–Si132": 1.81, "O85–W226": 2.15, "O102–W226": 1.79, "O115–W226": 2.07, "O170–W226": 1.81, "O187–W226": 1.88}, "broken_bonds_angstrom": {"Hf5–O170": 3.59, "Hf15–O187": 3.16, "Hf16–O102": 2.91, "Hf22–O102": 3.7, "Hf28–O212": 2.91, "Hf31–O85": 3.32, "Hf37–O184": 3.17, "O62–Si132": 2.55}}]}}, {"charge": "+1", "formation_energy_eV": {"HSE06": 2.99, "HISS": 2.62, "r²SCAN": 3.74}, "in_HSE06": {"net_spin_moment_mu_B": 1, "atoms": [{"atom": "W226", "bonds_angstrom": {"O170": 1.804, "O187": 1.918, "O115": 1.951, "O102": 1.966, "O85": 2.034, "O62": 2.197}, "iao_charge": 1.87}, {"atom": "Hf5", "bonds_angstrom": {"O218": 2.066, "O183": 2.078, "O213": 2.121, "O63": 2.161, "O212": 2.18, "O54": 2.198, "O214": 2.326}, "iao_charge": 1.62, "iao_charge_in_the_clean_stack": 1.62}, {"atom": "O170", "bonds_angstrom": {"Si138": 1.67, "W226": 1.804}, "bond_angles_degrees": [165.5], "iao_charge": -0.72, "iao_charge_in_the_clean_stack": -0.86}], "new_bonds_angstrom": {"Hf16–O225": 2.56, "Hf22–O216": 2.26, "O62–W226": 2.2, "O85–W226": 2.03, "O102–W226": 1.97, "O115–W226": 1.95, "O170–W226": 1.8, "O187–W226": 1.92}, "broken_bonds_angstrom": {"Hf5–O170": 3.47}, "largest_move_of_a_host_atom_angstrom": {"within 5 Å": 0.9, "beyond": 0.62}, "hirshfeld_spins": {"W226": 0.77}, "hyperfine_couplings_MHz": [{"atom": "W226", "isotope": "W-183", "isotropic": -147.9, "principal_values": [-219.4, -121.0, -103.3]}, {"atom": "O102", "isotope": "O-17", "isotropic": -4.5, "principal_values": [-31.5, 8.0, 10.1]}, {"atom": "O85", "isotope": "O-17", "isotropic": -6.2, "principal_values": [-15.6, -1.6, -1.4]}, {"atom": "Hf15", "isotope": "Hf-177", "isotropic": 9.0, "principal_values": [7.5, 8.4, 11.0]}], "localised_orbitals": [{"eV": 1.55, "spin": "up", "filling": 1.0, "share_on_the_near_atoms": 0.96, "largest_shares": {"W226": 0.58, "O102": 0.14}}, {"eV": 4.27, "spin": "up", "filling": 0.0, "share_on_the_near_atoms": 0.93, "largest_shares": {"W226": 0.56, "O170": 0.14}}, {"eV": 4.39, "spin": "up", "filling": 0.0, "share_on_the_near_atoms": 0.93, "largest_shares": {"W226": 0.55, "O170": 0.14}}, {"eV": 4.54, "spin": "down", "filling": 0.0, "share_on_the_near_atoms": 0.93, "largest_shares": {"W226": 0.59, "O102": 0.09}}], "included_correction_for_periodic_images_eV": 0.02, "near_atoms_angstrom": {"W226": [0.12, 0.22, -0.04], "O102": [0.41, -1.28, 1.2], "O170": [1.49, -0.26, -1.11], "O115": [-1.51, 0.59, 0.96], "O187": [0.82, 1.22, 1.45], "O62": [-1.39, -0.59, -1.4], "O85": [-0.19, 2.18, -0.5], "Si150": [-1.66, -2.2, -0.84], "O208": [-0.18, -2.77, -0.91], "Hf15": [0.43, -0.35, 3.06], "O216": [-2.18, -2.13, 0.7], "Hf31": [-0.92, 2.52, 1.73], "Si132": [-2.75, 0.36, -1.89], "Si138": [2.73, -1.07, -1.89], "Si146": [-1.41, 3.02, -1.19], "O63": [2.54, 0.08, 2.64], "Hf16": [1.1, -3.53, 0.36], "O214": [2.88, -2.68, 0.93], "O54": [3.73, 1.44, 0.68], "O213": [3.9, -1.22, -0.8], "Hf5": [4.01, -0.67, 1.24], "O218": [4.19, -1.61, 3.07], "O183": [-5.25, 0.36, 1.71], "O212": [-5.37, -2.13, 1.12]}}, "change of HSE06's formation energy in a cell of twice the area, eV": -0.01, "higher_forms_without_the_electronic_search": {"HSE06": [{"eV_higher": 0.1, "net_spin_moment_mu_B": 1, "new_bonds_angstrom": {"O62–W226": 2.27, "O85–W226": 1.93, "O102–W226": 2.07, "O115–W226": 1.95, "O170–W226": 1.93, "O187–W226": 2.02, "O208–W226": 2.21}, "broken_bonds_angstrom": {"Hf31–O85": 2.87}}], "r²SCAN": [{"eV_higher": 0.08, "net_spin_moment_mu_B": 1, "new_bonds_angstrom": {"O62–W226": 2.28, "O85–W226": 1.94, "O102–W226": 2.08, "O115–W226": 1.95, "O170–W226": 1.94, "O187–W226": 2.01, "O208–W226": 2.23}, "broken_bonds_angstrom": {"Hf31–O85": 2.88}}]}}, {"charge": "0", "formation_energy_eV": {"HSE06": 6.24, "HISS": 6.23, "r²SCAN": 6.28}, "in_HSE06": {"net_spin_moment_mu_B": 2, "atoms": [{"atom": "W226", "bonds_angstrom": {"O115": 1.991, "O187": 2.018, "O170": 2.07, "O85": 2.103, "O102": 2.12, "O208": 2.185, "O62": 2.297}, "iao_charge": 1.65}], "new_bonds_angstrom": {"O62–W226": 2.3, "O85–W226": 2.1, "O102–W226": 2.12, "O115–W226": 1.99, "O170–W226": 2.07, "O187–W226": 2.02, "O208–W226": 2.19}, "largest_move_of_a_host_atom_angstrom": {"within 5 Å": 0.11, "beyond": 0.07}, "hirshfeld_spins": {"W226": 1.58}, "hyperfine_couplings_MHz": [{"atom": "W226", "isotope": "W-183", "isotropic": -107.9, "principal_values": [-134.2, -115.7, -73.8]}, {"atom": "O170", "isotope": "O-17", "isotropic": -1.1, "principal_values": [-6.8, -0.4, 3.9]}, {"atom": "O102", "isotope": "O-17", "isotropic": -2.0, "principal_values": [-4.9, -2.0, 0.9]}, {"atom": "O85", "isotope": "O-17", "isotropic": 1.3, "principal_values": [-3.5, 2.7, 4.8]}], "localised_orbitals": [{"eV": 2.09, "spin": "up", "filling": 1.0, "share_on_the_near_atoms": 0.95, "largest_shares": {"W226": 0.64}}, {"eV": 2.43, "spin": "up", "filling": 1.0, "share_on_the_near_atoms": 0.95, "largest_shares": {"W226": 0.63}}, {"eV": 5.47, "spin": "up", "filling": 0.0, "share_on_the_near_atoms": 0.91, "largest_shares": {"W226": 0.56}}, {"eV": 5.56, "spin": "down", "filling": 0.0, "share_on_the_near_atoms": 0.8, "largest_shares": {"W226": 0.51}}, {"eV": 5.8, "spin": "down", "filling": 0.0, "share_on_the_near_atoms": 0.58, "largest_shares": {"W226": 0.36}}], "included_correction_for_periodic_images_eV": 0.0, "near_atoms_angstrom": {"W226": [0.0, 0.0, 0.0], "O115": [-1.67, 0.57, 0.93], "O187": [0.69, 1.11, 1.54], "O170": [1.97, -0.54, -0.31], "O85": [-0.2, 2.03, -0.53], "O102": [0.18, -1.43, 1.56], "O208": [-0.07, -2.04, -0.78], "O62": [-1.55, -0.43, -1.64], "Si150": [-1.69, -2.01, -1.03], "Hf31": [-1.06, 2.37, 1.75], "O216": [-2.45, -2.01, 0.36], "Hf15": [0.42, -0.29, 3.22], "Hf16": [1.07, -3.12, 0.6], "Si138": [2.8, -1.02, -1.63], "Si146": [-1.31, 3.04, -1.14], "Si132": [-2.86, 0.59, -1.99], "O63": [2.53, 0.06, 2.64]}}, "change of HSE06's formation energy in a cell of twice the area, eV": -0.01, "higher_forms_without_the_electronic_search": {"r²SCAN": [{"eV_higher": 0.23, "net_spin_moment_mu_B": 2, "new_bonds_angstrom": {"Hf22–O216": 2.2, "O62–W226": 2.02, "O75–Si150": 1.7, "O85–W226": 2.18, "O102–W226": 2.16, "O115–W226": 2.05, "O170–W226": 2.06, "O187–W226": 2.07, "O208–W226": 2.19}, "broken_bonds_angstrom": {"O62–Si150": 3.03}}, {"eV_higher": 0.32, "net_spin_moment_mu_B": 2, "new_bonds_angstrom": {"O85–W226": 2.04, "O102–W226": 2.06, "O115–W226": 2.0, "O170–W226": 1.97, "O187–W226": 2.02, "O208–W226": 2.24}}, {"eV_higher": 0.35, "net_spin_moment_mu_B": 0, "new_bonds_angstrom": {"Hf15–O115": 2.55, "Hf35–O55": 2.28, "Hf37–O186": 2.52, "O62–W226": 2.15, "O85–W226": 2.03, "O115–W226": 1.94, "O170–W226": 1.82, "O187–W226": 2.08, "O208–W226": 2.23}, "broken_bonds_angstrom": {"Hf5–O170": 3.66, "Hf15–O55": 3.27, "Hf35–O43": 3.15, "Hf37–O184": 3.22}}, {"eV_higher": 0.66, "net_spin_moment_mu_B": 0, "new_bonds_angstrom": {"Hf22–O216": 2.36, "O62–W226": 2.27, "O85–W226": 2.08, "O102–W226": 2.2, "O115–W226": 1.93, "O170–W226": 1.83, "O187–W226": 1.98}, "broken_bonds_angstrom": {"Hf5–O170": 3.24}}, {"eV_higher": 0.77, "net_spin_moment_mu_B": 0, "new_bonds_angstrom": {"Hf22–O216": 2.62, "O62–W226": 2.33, "O85–W226": 1.99, "O102–W226": 2.14, "O115–W226": 1.99, "O170–W226": 2.0, "O187–W226": 2.05, "O208–W226": 2.3}}]}}, {"charge": "−1", "formation_energy_eV": {"HSE06": 10.3, "HISS": 10.89, "r²SCAN": 9.62}, "in_HSE06": {"net_spin_moment_mu_B": 1, "atoms": [{"atom": "W226", "bonds_angstrom": {"O170": 1.903, "O115": 2.032, "O85": 2.075, "O187": 2.08, "O208": 2.22, "O62": 2.243}, "iao_charge": 1.32}, {"atom": "Hf15", "bonds_angstrom": {"O102": 1.972, "O103": 2.026, "O73": 2.061, "O187": 2.121, "O63": 2.151, "O115": 2.363}, "iao_charge": 1.41, "iao_charge_in_the_clean_stack": 1.54}, {"atom": "O55", "bonds_angstrom": {"Hf22": 2.018, "Hf18": 2.169, "Hf35": 2.302}, "bond_angles_degrees": [100.6, 121.7, 136.5], "iao_charge": -0.81, "iao_charge_in_the_clean_stack": -0.8}, {"atom": "Hf28", "bonds_angstrom": {"O216": 2.025, "O183": 2.034, "O75": 2.051, "O115": 2.085, "O92": 2.097, "O89": 2.226}, "iao_charge": 1.58, "iao_charge_in_the_clean_stack": 1.59}, {"atom": "O212", "bonds_angstrom": {"Hf4": 2.04, "Hf13": 2.051, "Hf5": 2.123}, "bond_angles_degrees": [96.9, 104.7, 127.6], "iao_charge": -0.76, "iao_charge_in_the_clean_stack": -0.78}, {"atom": "Hf35", "bonds_angstrom": {"O171": 1.98, "O108": 1.983, "O160": 2.067, "O79": 2.12, "O224": 2.231, "O55": 2.302}, "iao_charge": 1.54, "iao_charge_in_the_clean_stack": 1.5}, {"atom": "O43", "bonds_angstrom": {"Hf19": 2.053, "Hf14": 2.108, "Hf1": 2.128}, "bond_angles_degrees": [96.4, 106.1, 150.6], "iao_charge": -0.77, "iao_charge_in_the_clean_stack": -0.81}], "new_bonds_angstrom": {"Hf15–O115": 2.36, "Hf22–O102": 2.07, "Hf35–O55": 2.3, "Hf37–O186": 2.46, "O62–W226": 2.24, "O85–W226": 2.08, "O115–W226": 2.03, "O170–W226": 1.9, "O187–W226": 2.08, "O208–W226": 2.22}, "broken_bonds_angstrom": {"Hf15–O55": 3.34, "Hf28–O212": 2.88, "Hf35–O43": 3.17}, "largest_move_of_a_host_atom_angstrom": {"within 5 Å": 0.86, "beyond": 0.95}, "hirshfeld_spins": {"W226": 0.81}, "hyperfine_couplings_MHz": [{"atom": "W226", "isotope": "W-183", "isotropic": -168.2, "principal_values": [-234.0, -137.7, -132.9]}, {"atom": "O170", "isotope": "O-17", "isotropic": 2.1, "principal_values": [-12.3, 7.1, 11.4]}, {"atom": "O208", "isotope": "O-17", "isotropic": 0.1, "principal_values": [-7.9, 3.2, 4.9]}, {"atom": "O115", "isotope": "O-17", "isotropic": 1.6, "principal_values": [-7.1, 4.3, 7.6]}], "localised_orbitals": [{"eV": 2.58, "spin": "up", "filling": 1.0, "share_on_the_near_atoms": 0.94, "largest_shares": {"W226": 0.58}}, {"eV": 2.85, "spin": "up", "filling": 1.0, "share_on_the_near_atoms": 0.96, "largest_shares": {"W226": 0.63}}, {"eV": 2.88, "spin": "down", "filling": 1.0, "share_on_the_near_atoms": 0.94, "largest_shares": {"W226": 0.54, "Hf15": 0.09}}, {"eV": 5.41, "spin": "up", "filling": 0.0, "share_on_the_near_atoms": 0.92, "largest_shares": {"W226": 0.58, "O170": 0.12}}, {"eV": 5.8, "spin": "down", "filling": 0.0, "share_on_the_near_atoms": 0.74, "largest_shares": {"W226": 0.46, "O170": 0.08}}, {"eV": 5.93, "spin": "down", "filling": 0.0, "share_on_the_near_atoms": 0.78, "largest_shares": {"W226": 0.49}}], "included_correction_for_periodic_images_eV": -0.06, "near_atoms_angstrom": {"W226": [0.14, 0.29, -0.25], "O115": [-1.32, 0.53, 1.15], "O208": [-0.13, -1.89, -0.57], "O170": [1.93, -0.29, -0.51], "O187": [0.9, 1.43, 1.32], "O62": [-1.49, -0.26, -1.69], "O85": [-0.31, 2.31, -0.47], "Si150": [-1.7, -1.83, -1.02], "Hf15": [0.37, -0.12, 2.67], "O102": [-0.27, -1.91, 2.15], "O216": [-2.65, -1.77, 0.22], "Hf31": [-0.89, 2.58, 1.7], "Hf16": [0.88, -3.1, 0.78], "Si138": [2.82, -0.97, -1.68], "Si132": [-2.81, 0.78, -1.97], "Hf28": [-3.29, -0.13, 1.23], "O63": [2.5, 0.1, 2.47], "Si146": [-1.41, 3.28, -1.16], "O75": [-3.66, 0.63, -0.63], "O103": [-0.6, 1.46, 3.49], "Hf5": [4.04, -0.61, 1.23], "O89": [-3.1, 1.66, 2.54], "O92": [-3.12, -1.61, 2.72], "O73": [1.1, -0.77, 4.49], "Hf22": [-1.65, -3.08, 3.16], "O55": [-1.19, -2.09, 4.86], "O183": [-5.2, 0.41, 1.71], "Hf4": [4.66, -3.35, -0.12], "O212": [-5.42, -2.08, 1.19], "O108": [-3.01, 0.46, 5.17], "Hf18": [0.72, -2.35, 5.85], "Hf13": [-4.97, -2.41, 3.16], "Hf35": [-2.33, -0.89, 6.46], "O171": [-0.47, -1.08, 7.09], "O160": [-2.88, -2.82, 6.95], "O79": [-2.29, 0.47, 8.08], "O224": [-4.37, -0.54, 7.3], "Hf14": [-1.62, -3.39, 8.56], "O43": [-2.85, -1.91, 9.41], "Hf1": [-4.02, -0.14, 9.23], "Hf19": [-3.91, -3.17, 10.64]}}, "change of HSE06's formation energy in a cell of twice the area, eV": 0.05, "higher_forms_without_the_electronic_search": {"HSE06": [{"eV_higher": 0.04, "net_spin_moment_mu_B": 3, "new_bonds_angstrom": {"Hf22–O102": 2.19, "O62–W226": 2.3, "O85–W226": 2.11, "O115–W226": 2.04, "O170–W226": 2.08, "O187–W226": 2.09, "O208–W226": 2.27}}], "r²SCAN": [{"eV_higher": 0.04, "net_spin_moment_mu_B": 3, "new_bonds_angstrom": {"O62–W226": 2.31, "O85–W226": 2.12, "O115–W226": 2.05, "O170–W226": 2.09, "O187–W226": 2.09, "O208–W226": 2.28}}, {"eV_higher": 0.2, "net_spin_moment_mu_B": 3, "new_bonds_angstrom": {"O85–W226": 2.2, "O102–W226": 2.15, "O115–W226": 2.05, "O170–W226": 2.08, "O187–W226": 2.05, "O208–W226": 2.24}}, {"eV_higher": 0.73, "net_spin_moment_mu_B": 1, "new_bonds_angstrom": {"O85–W226": 2.17, "O102–W226": 2.16, "O115–W226": 2.05, "O170–W226": 2.07, "O187–W226": 2.05, "O208–W226": 2.25}}, {"eV_higher": 0.85, "net_spin_moment_mu_B": 1, "new_bonds_angstrom": {"Hf15–O115": 2.41, "Hf35–O55": 2.28, "Hf37–O186": 2.48, "O62–W226": 2.0, "O75–Si150": 1.72, "O85–W226": 2.08, "O115–W226": 2.1, "O170–W226": 1.89, "O187–W226": 2.09, "O208–W226": 2.25}, "broken_bonds_angstrom": {"Hf5–O170": 3.26, "Hf15–O55": 3.44, "Hf28–O212": 2.94, "Hf35–O43": 3.16, "Hf37–O184": 3.21, "O62–Si150": 2.96}}, {"eV_higher": 0.88, "net_spin_moment_mu_B": 1, "new_bonds_angstrom": {"Hf22–O216": 2.38, "O62–W226": 2.27, "O85–W226": 2.22, "O102–W226": 2.17, "O115–W226": 2.03, "O170–W226": 2.12, "O187–W226": 2.08, "O208–W226": 2.24}}, {"eV_higher": 1.08, "net_spin_moment_mu_B": 1, "new_bonds_angstrom": {"Hf15–O115": 2.35, "Hf15–O170": 2.19, "Hf16–O170": 2.32, "Hf35–O55": 2.23, "Hf37–O186": 2.59, "O62–W226": 2.36, "O85–W226": 1.88, "O115–W226": 2.21, "Si138–W226": 2.59, "O170–W226": 1.88, "O187–W226": 2.2, "O208–W226": 2.17}, "broken_bonds_angstrom": {"Hf5–O214": 3.19, "Hf15–O55": 3.39, "Hf27–O223": 2.99, "Hf28–O212": 2.93, "Hf31–O85": 3.23, "Hf35–O43": 3.17, "Hf37–O184": 3.18, "Si138–O170": 2.71}}]}}, {"charge": "−2", "formation_energy_eV": {"HSE06": 14.51, "HISS": 15.85, "r²SCAN": 12.88}, "in_HSE06": {"net_spin_moment_mu_B": 2, "atoms": [{"atom": "W226", "bonds_angstrom": {"O187": 2.047, "O170": 2.073, "O208": 2.128, "O85": 2.134, "O115": 2.216, "O62": 2.322, "Si138": 2.553}, "iao_charge": 1.39}, {"atom": "Hf5", "bonds_angstrom": {"O183": 2.031, "O218": 2.09, "O212": 2.112, "O63": 2.114, "O213": 2.165, "O54": 2.216, "O170": 2.598}, "iao_charge": 1.6, "iao_charge_in_the_clean_stack": 1.62}, {"atom": "O214", "bonds_angstrom": {"Hf16": 2.094, "Hf12": 2.169, "Hf4": 2.326}, "bond_angles_degrees": [95.9, 121.7, 140.6], "iao_charge": -0.85, "iao_charge_in_the_clean_stack": -0.82}, {"atom": "Hf7", "bonds_angstrom": {"O202": 1.999, "O219": 2.018, "O224": 2.07, "O108": 2.094, "O189": 2.097, "O184": 2.212}, "iao_charge": 1.49, "iao_charge_in_the_clean_stack": 1.49}, {"atom": "O211", "bonds_angstrom": {"Hf26": 2.16, "Hf17": 2.166, "Hf2": 2.205, "Hf29": 2.388}, "bond_angles_degrees": [84.8, 94.8, 103.8, 105.9, 121.7, 130.7], "iao_charge": -0.8, "iao_charge_in_the_clean_stack": -0.8}, {"atom": "Hf9", "bonds_angstrom": {"O160": 2.003, "O56": 2.045, "O163": 2.047, "O113": 2.083, "O184": 2.102}, "iao_charge": 1.59, "iao_charge_in_the_clean_stack": 1.58}, {"atom": "O204", "bonds_angstrom": {"Hf12": 2.012, "Hf13": 2.132, "Hf11": 2.146}, "bond_angles_degrees": [101.7, 119.3, 133.7], "iao_charge": -0.76, "iao_charge_in_the_clean_stack": -0.78}, {"atom": "Hf11", "bonds_angstrom": {"O194": 2.037, "O181": 2.082, "O84": 2.094, "O65": 2.114, "O204": 2.146, "O163": 2.223}, "iao_charge": 1.6, "iao_charge_in_the_clean_stack": 1.6}], "new_bonds_angstrom": {"Hf12–O74": 2.73, "Hf12–O214": 2.17, "Hf14–O50": 2.32, "Hf15–O115": 2.3, "Hf15–O170": 2.22, "Hf16–O170": 2.2, "Hf22–O102": 2.01, "Hf29–O211": 2.39, "Hf35–O55": 2.18, "Hf39–O105": 2.42, "O62–W226": 2.32, "O85–W226": 2.13, "O115–W226": 2.22, "Si138–W226": 2.55, "O170–W226": 2.07, "O187–W226": 2.05, "O208–W226": 2.13}, "broken_bonds_angstrom": {"Hf5–O214": 3.64, "Hf7–O211": 3.04, "Hf9–O204": 3.24, "Hf11–O69": 3.12, "Hf12–O194": 3.57, "Hf15–O55": 3.33, "Hf20–O50": 2.96, "Hf28–O212": 2.94, "Hf35–O43": 3.3, "Si138–O170": 2.74}, "largest_move_of_a_host_atom_angstrom": {"within 5 Å": 1.56, "beyond": 1.02}, "hirshfeld_spins": {"W226": 1.58}, "hyperfine_couplings_MHz": [{"atom": "Si138", "isotope": "Si-29", "isotropic": 72.5, "principal_values": [70.4, 70.9, 76.1]}, {"atom": "W226", "isotope": "W-183", "isotropic": -8.3, "principal_values": [-26.1, -21.1, 22.3]}, {"atom": "O170", "isotope": "O-17", "isotropic": -1.1, "principal_values": [-13.3, 3.1, 7.0]}, {"atom": "O208", "isotope": "O-17", "isotropic": 0.1, "principal_values": [-8.2, 3.4, 5.0]}], "localised_orbitals": [{"eV": 1.02, "spin": "up", "filling": 1.0, "share_on_the_near_atoms": 0.85, "largest_shares": {"Si138": 0.32, "W226": 0.23, "O115": 0.11, "O67": 0.07}}, {"eV": 1.34, "spin": "down", "filling": 1.0, "share_on_the_near_atoms": 0.86, "largest_shares": {"Si138": 0.36, "W226": 0.21, "O115": 0.08, "O67": 0.07}}, {"eV": 1.96, "spin": "up", "filling": 1.0, "share_on_the_near_atoms": 0.95, "largest_shares": {"W226": 0.62, "O170": 0.12}}, {"eV": 2.18, "spin": "up", "filling": 1.0, "share_on_the_near_atoms": 0.95, "largest_shares": {"W226": 0.64}}, {"eV": 5.15, "spin": "down", "filling": 0.0, "share_on_the_near_atoms": 0.92, "largest_shares": {"W226": 0.57}}, {"eV": 5.49, "spin": "down", "filling": 0.0, "share_on_the_near_atoms": 0.91, "largest_shares": {"W226": 0.6}}, {"eV": 5.88, "spin": "up", "filling": 0.0, "share_on_the_near_atoms": 0.92, "largest_shares": {"W226": 0.59}}], "included_correction_for_periodic_images_eV": -0.13, "near_atoms_angstrom": {"W226": [0.4, 0.08, -0.21], "O115": [-1.23, 0.35, 1.26], "O208": [-0.11, -1.97, -0.51], "O187": [0.98, 1.31, 1.32], "O85": [-0.27, 2.08, -0.53], "O170": [1.59, -1.09, 1.02], "O62": [-1.36, -0.28, -1.69], "Si150": [-1.65, -1.83, -1.02], "Hf15": [0.46, -0.22, 2.72], "Si138": [2.37, -0.77, -1.6], "O102": [-0.34, -1.97, 2.3], "Hf31": [-0.91, 2.44, 1.67], "O216": [-2.67, -1.76, 0.18], "Si132": [-2.69, 0.76, -1.96], "Hf16": [1.0, -3.2, 0.92], "Si146": [-1.29, 3.18, -1.17], "O63": [2.68, 0.34, 2.73], "O213": [3.62, -1.34, -0.58], "O54": [3.76, 1.68, 0.61], "Hf5": [4.07, -0.39, 1.32], "O214": [2.98, -3.86, 1.16], "O183": [-5.16, 0.56, 1.64], "O218": [4.22, -1.43, 3.13], "Hf2": [-2.02, 2.3, 4.63], "Hf4": [4.67, -3.2, -0.3], "O212": [5.46, -1.98, 1.16], "O108": [-3.01, 0.55, 5.22], "Hf26": [-4.95, 2.42, 2.75], "O181": [2.75, -2.52, 5.1], "Hf13": [-5.06, -2.52, 3.12], "O202": [5.08, 1.11, 4.03], "O113": [-3.66, -3.74, 4.24], "O65": [2.46, -5.48, 3.34], "O211": [-4.09, 3.06, 4.63], "O84": [1.12, -4.46, 5.28], "Hf12": [4.12, -5.43, 2.12], "O204": [4.7, -4.19, 3.6], "Hf29": [-3.09, 5.17, 4.12], "O184": [-4.99, -1.75, 5.04], "O189": [4.04, -0.2, 6.33], "Hf11": [3.2, -4.55, 5.09], "Hf7": [-5.05, 0.37, 5.67], "O160": [-2.78, -2.8, 7.03], "Hf9": [-4.45, -3.46, 6.15], "O194": [4.09, 4.68, 5.58], "O224": [-4.29, -0.64, 7.31], "O219": [5.25, 1.92, 6.75], "O163": [4.63, -3.94, 6.68], "Hf17": [-5.31, 3.82, 6.24], "O56": [-4.19, -5.47, 5.9]}}, "higher_forms_without_the_electronic_search": {"r²SCAN": [{"eV_higher": 0.36, "net_spin_moment_mu_B": 2, "new_bonds_angstrom": {"Hf15–O115": 2.34, "Hf15–O170": 2.19, "Hf16–O170": 2.23, "Hf35–O55": 2.22, "O62–W226": 2.36, "O85–W226": 2.13, "O115–W226": 2.24, "Si138–W226": 2.57, "O170–W226": 2.0, "O187–W226": 2.11, "O208–W226": 2.15}, "broken_bonds_angstrom": {"Hf5–O214": 3.13, "Hf15–O55": 3.37, "Hf28–O212": 2.93, "Hf35–O43": 3.2, "Si138–O170": 2.71}}, {"eV_higher": 0.45, "net_spin_moment_mu_B": 2, "new_bonds_angstrom": {"Hf9–O100": 2.77, "Hf12–O74": 2.74, "Hf12–O214": 2.07, "Hf14–O50": 2.3, "Hf15–O115": 2.52, "Hf15–O170": 2.13, "Hf16–O170": 2.03, "Hf29–O211": 2.34, "Hf35–O55": 2.18, "Hf39–O105": 2.43, "O62–W226": 2.22, "O85–W226": 1.97, "O115–W226": 2.02, "Si138–W226": 2.64, "O187–W226": 2.06, "O208–W226": 2.19}, "broken_bonds_angstrom": {"Hf5–O214": 3.73, "Hf7–O211": 3.09, "Hf9–O204": 3.29, "Hf11–O69": 3.1, "Hf12–O194": 3.58, "Hf15–O55": 3.45, "Hf20–O50": 2.96, "Hf28–O212": 3.06, "Hf35–O43": 3.33, "Hf37–O184": 3.3, "Si138–O170": 3.17}}, {"eV_higher": 0.63, "net_spin_moment_mu_B": 2, "new_bonds_angstrom": {"Hf15–O115": 2.46, "Hf35–O55": 2.26, "Hf37–O186": 2.49, "O62–W226": 2.4, "O85–W226": 2.18, "O115–W226": 2.1, "O170–W226": 2.04, "O187–W226": 2.06, "O208–W226": 2.23}, "broken_bonds_angstrom": {"Hf15–O55": 3.36, "Hf28–O212": 2.84, "Hf35–O43": 3.18, "Hf37–O184": 3.23}}, {"eV_higher": 1.1, "net_spin_moment_mu_B": 0, "new_bonds_angstrom": {"Hf15–O115": 2.25, "Hf15–O170": 2.15, "Hf16–O170": 2.26, "Hf35–O55": 2.22, "Hf37–O186": 2.53, "O62–W226": 2.53, "O85–W226": 1.9, "O115–W226": 2.32, "Si138–W226": 2.49, "O170–W226": 1.88, "O187–W226": 2.31, "O208–W226": 2.28}, "broken_bonds_angstrom": {"Hf5–O170": 2.91, "Hf5–O214": 3.24, "Hf15–O55": 3.45, "Hf27–O223": 2.86, "Hf28–O212": 3.03, "Hf31–O85": 3.13, "Hf35–O43": 3.19, "Hf37–O184": 3.23, "Si138–O170": 2.72}}, {"eV_higher": 1.21, "net_spin_moment_mu_B": 0, "new_bonds_angstrom": {"Hf15–O115": 2.26, "Hf35–O55": 2.26, "Hf37–O186": 2.46, "O62–W226": 2.39, "O85–W226": 2.11, "O115–W226": 2.1, "O170–W226": 1.98, "O187–W226": 2.09, "O208–W226": 2.28}, "broken_bonds_angstrom": {"Hf15–O55": 3.38, "Hf28–O212": 2.91, "Hf35–O43": 3.2, "Hf37–O184": 3.27}}, {"eV_higher": 2.62, "net_spin_moment_mu_B": 0, "new_bonds_angstrom": {"Hf22–O216": 2.3, "O62–W226": 2.31, "O85–W226": 2.34, "O102–W226": 2.18, "O115–W226": 2.05, "O170–W226": 2.14, "O187–W226": 2.09, "O208–W226": 2.28}}]}}, {"charge": "−3", "formation_energy_eV": {"HSE06": 18.87, "HISS": 20.86, "r²SCAN": 16.47}, "in_HSE06": {"net_spin_moment_mu_B": 1, "atoms": [{"atom": "W226", "bonds_angstrom": {"O187": 2.035, "O208": 2.111, "O85": 2.203, "O115": 2.258, "O170": 2.261, "O62": 2.46, "Si138": 2.488}, "iao_charge": 1.06}, {"atom": "Hf5", "bonds_angstrom": {"O183": 2.085, "O63": 2.09, "O218": 2.119, "O212": 2.121, "O213": 2.162, "O54": 2.222, "O170": 2.394}, "iao_charge": 1.61, "iao_charge_in_the_clean_stack": 1.62}, {"atom": "O214", "bonds_angstrom": {"Hf12": 2.112, "Hf16": 2.116, "Hf4": 2.331}, "bond_angles_degrees": [97.0, 120.4, 141.8], "iao_charge": -0.84, "iao_charge_in_the_clean_stack": -0.82}, {"atom": "Hf7", "bonds_angstrom": {"O202": 1.981, "O219": 2.031, "O224": 2.079, "O189": 2.093, "O108": 2.098, "O184": 2.19}, "iao_charge": 1.49, "iao_charge_in_the_clean_stack": 1.49}, {"atom": "O211", "bonds_angstrom": {"Hf17": 2.149, "Hf26": 2.181, "Hf2": 2.22, "Hf29": 2.355}, "bond_angles_degrees": [85.1, 96.0, 104.2, 104.5, 121.5, 131.8], "iao_charge": -0.8, "iao_charge_in_the_clean_stack": -0.8}, {"atom": "Hf9", "bonds_angstrom": {"O160": 2.005, "O56": 2.042, "O163": 2.045, "O113": 2.074, "O184": 2.09}, "iao_charge": 1.57, "iao_charge_in_the_clean_stack": 1.58}, {"atom": "O204", "bonds_angstrom": {"Hf12": 2.019, "Hf13": 2.133, "Hf11": 2.136}, "bond_angles_degrees": [102.0, 118.9, 133.6], "iao_charge": -0.76, "iao_charge_in_the_clean_stack": -0.78}, {"atom": "Hf11", "bonds_angstrom": {"O194": 2.046, "O181": 2.076, "O65": 2.095, "O84": 2.098, "O204": 2.136, "O163": 2.24}, "iao_charge": 1.59, "iao_charge_in_the_clean_stack": 1.6}], "new_bonds_angstrom": {"Hf12–O74": 2.74, "Hf12–O214": 2.11, "Hf14–O50": 2.32, "Hf15–O115": 2.24, "Hf15–O170": 2.2, "Hf16–O170": 2.13, "Hf22–O102": 2.0, "Hf29–O211": 2.35, "Hf35–O55": 2.17, "Hf39–O105": 2.39, "O62–W226": 2.46, "O85–W226": 2.2, "O115–W226": 2.26, "Si138–W226": 2.49, "O170–W226": 2.26, "O187–W226": 2.04, "O208–W226": 2.11}, "broken_bonds_angstrom": {"Hf5–O214": 3.66, "Hf7–O211": 3.07, "Hf9–O204": 3.23, "Hf11–O69": 3.13, "Hf12–O194": 3.61, "Hf15–O55": 3.41, "Hf20–O50": 2.97, "Hf28–O212": 3.0, "Hf35–O43": 3.33, "Si138–O170": 2.83}, "largest_move_of_a_host_atom_angstrom": {"within 5 Å": 1.71, "beyond": 1.04}, "hirshfeld_spins": {"W226": 0.8}, "hyperfine_couplings_MHz": [{"atom": "Si138", "isotope": "Si-29", "isotropic": 82.0, "principal_values": [76.9, 83.3, 85.8]}, {"atom": "W226", "isotope": "W-183", "isotropic": 9.4, "principal_values": [-49.6, 33.5, 44.3]}, {"atom": "O208", "isotope": "O-17", "isotropic": -1.3, "principal_values": [-17.2, 5.4, 7.9]}, {"atom": "O187", "isotope": "O-17", "isotropic": 3.4, "principal_values": [-6.4, 6.9, 9.5]}], "localised_orbitals": [{"eV": 1.71, "spin": "down", "filling": 1.0, "share_on_the_near_atoms": 0.93, "largest_shares": {"Si138": 0.39, "W226": 0.21, "O115": 0.07, "O67": 0.06}}, {"eV": 3.2, "spin": "up", "filling": 1.0, "share_on_the_near_atoms": 0.95, "largest_shares": {"W226": 0.64}}, {"eV": 3.3, "spin": "up", "filling": 1.0, "share_on_the_near_atoms": 0.96, "largest_shares": {"W226": 0.64}}, {"eV": 3.6, "spin": "down", "filling": 1.0, "share_on_the_near_atoms": 0.95, "largest_shares": {"W226": 0.61}}, {"eV": 6.09, "spin": "down", "filling": 0.0, "share_on_the_near_atoms": 0.89, "largest_shares": {"W226": 0.55, "Si138": 0.08}}], "included_correction_for_periodic_images_eV": 0.04, "near_atoms_angstrom": {"W226": [0.46, 0.07, -0.17], "O115": [-1.25, 0.41, 1.26], "O208": [-0.09, -1.95, -0.48], "O187": [1.03, 1.33, 1.32], "O85": [-0.26, 2.12, -0.5], "O62": [-1.4, -0.3, -1.73], "O170": [1.77, -1.21, 1.16], "Si150": [-1.64, -1.81, -1.0], "Hf15": [0.42, -0.24, 2.6], "Si138": [2.35, -0.75, -1.57], "O102": [-0.43, -1.97, 2.22], "Hf31": [-0.88, 2.45, 1.66], "O216": [-2.67, -1.74, 0.18], "Si132": [-2.69, 0.76, -1.96], "Hf16": [1.02, -3.2, 0.93], "Si146": [-1.29, 3.18, -1.16], "O63": [2.73, 0.4, 2.74], "O213": [3.65, -1.36, -0.61], "O54": [3.78, 1.68, 0.6], "Hf5": [4.02, -0.41, 1.3], "O214": [2.99, -3.92, 1.14], "O183": [-5.16, 0.54, 1.66], "O218": [4.23, -1.4, 3.17], "Hf2": [-2.01, 2.29, 4.6], "Hf4": [4.67, -3.2, -0.31], "O212": [5.41, -2.01, 1.17], "O108": [-3.02, 0.55, 5.22], "Hf26": [-4.95, 2.42, 2.74], "O181": [2.74, -2.52, 5.11], "Hf13": [-5.08, -2.51, 3.13], "O202": [5.1, 1.15, 4.05], "O113": [-3.68, -3.76, 4.23], "O65": [2.47, -5.5, 3.36], "O211": [-4.08, 3.08, 4.63], "O84": [1.11, -4.45, 5.29], "Hf12": [4.12, -5.42, 2.11], "O204": [4.69, -4.18, 3.6], "Hf29": [-3.09, 5.15, 4.12], "O184": [-4.96, -1.75, 5.06], "O189": [4.03, -0.2, 6.32], "Hf11": [3.2, -4.54, 5.08], "Hf7": [-5.06, 0.35, 5.66], "O160": [-2.79, -2.8, 7.05], "Hf9": [-4.44, -3.47, 6.14], "O194": [4.09, 4.69, 5.6], "O224": [-4.29, -0.63, 7.32], "O219": [5.25, 1.92, 6.75], "O163": [4.64, -3.93, 6.68], "Hf17": [-5.31, 3.81, 6.24], "O56": [-4.18, -5.48, 5.91]}}, "higher_forms_without_the_electronic_search": {"HSE06": [{"eV_higher": 0.26, "net_spin_moment_mu_B": 1, "new_bonds_angstrom": {"Hf12–O74": 2.78, "Hf12–O214": 2.05, "Hf14–O50": 2.3, "Hf15–O115": 2.45, "Hf15–O170": 2.15, "Hf16–O170": 2.03, "Hf22–O102": 2.0, "Hf29–O211": 2.32, "Hf35–O55": 2.17, "Hf39–O105": 2.4, "O62–W226": 2.25, "O85–W226": 2.08, "O115–W226": 2.14, "Si138–W226": 2.59, "O187–W226": 2.1, "O208–W226": 2.2}, "broken_bonds_angstrom": {"Hf5–O214": 3.74, "Hf7–O211": 3.11, "Hf9–O204": 3.28, "Hf11–O69": 3.13, "Hf12–O194": 3.59, "Hf15–O55": 3.49, "Hf20–O50": 3.0, "Hf28–O212": 3.13, "Hf35–O43": 3.34, "Si138–O170": 3.24}}], "r²SCAN": [{"eV_higher": 0.18, "net_spin_moment_mu_B": 1, "new_bonds_angstrom": {"Hf9–O100": 2.78, "Hf12–O74": 2.77, "Hf12–O214": 2.06, "Hf14–O50": 2.31, "Hf15–O115": 2.45, "Hf15–O170": 2.15, "Hf16–O170": 2.03, "Hf29–O211": 2.32, "Hf35–O55": 2.17, "Hf39–O105": 2.39, "O62–W226": 2.26, "O85–W226": 2.09, "O115–W226": 2.17, "Si138–W226": 2.57, "O187–W226": 2.1, "O208–W226": 2.2}, "broken_bonds_angstrom": {"Hf5–O214": 3.74, "Hf7–O211": 3.11, "Hf9–O204": 3.28, "Hf11–O69": 3.11, "Hf12–O194": 3.59, "Hf15–O55": 3.48, "Hf20–O50": 2.98, "Hf28–O212": 3.11, "Hf35–O43": 3.34, "Hf37–O184": 3.36, "Si138–O170": 3.25}}, {"eV_higher": 0.27, "net_spin_moment_mu_B": 3, "new_bonds_angstrom": {"Hf12–O74": 2.72, "Hf12–O214": 2.09, "Hf14–O50": 2.33, "Hf15–O115": 2.26, "Hf15–O170": 2.26, "Hf16–O170": 2.13, "Hf29–O211": 2.43, "Hf35–O55": 2.16, "Hf39–O105": 2.37, "O85–W226": 2.24, "O115–W226": 2.32, "Si138–W226": 2.5, "O170–W226": 2.13, "O187–W226": 2.06, "O208–W226": 2.2}, "broken_bonds_angstrom": {"Hf5–O214": 3.68, "Hf7–O211": 2.98, "Hf9–O204": 3.25, "Hf11–O69": 3.11, "Hf12–O194": 3.64, "Hf15–O55": 3.36, "Hf20–O50": 2.94, "Hf28–O212": 3.03, "Hf35–O43": 3.31, "Hf37–O184": 3.14, "Si138–O170": 2.86}}]}}, {"charge": "−4", "formation_energy_eV": {"HSE06": 24.37, "HISS": 27.13, "r²SCAN": 21.16}, "in_HSE06": {"net_spin_moment_mu_B": 0, "atoms": [{"atom": "W226", "bonds_angstrom": {"O187": 2.087, "O208": 2.205, "O170": 2.279, "O85": 2.282, "O115": 2.332, "Si138": 2.369, "O62": 2.601}, "iao_charge": 0.73}, {"atom": "Hf5", "bonds_angstrom": {"O63": 2.087, "O183": 2.128, "O213": 2.138, "O218": 2.145, "O212": 2.145, "O54": 2.229, "O170": 2.342}, "iao_charge": 1.59, "iao_charge_in_the_clean_stack": 1.62}, {"atom": "O214", "bonds_angstrom": {"Hf12": 2.074, "Hf16": 2.148, "Hf4": 2.317}, "bond_angles_degrees": [97.7, 120.1, 141.8], "iao_charge": -0.84, "iao_charge_in_the_clean_stack": -0.82}, {"atom": "Hf7", "bonds_angstrom": {"O202": 1.973, "O219": 2.038, "O224": 2.088, "O108": 2.094, "O189": 2.098, "O184": 2.184}, "iao_charge": 1.48, "iao_charge_in_the_clean_stack": 1.49}, {"atom": "O211", "bonds_angstrom": {"Hf17": 2.129, "Hf26": 2.203, "Hf2": 2.232, "Hf29": 2.369}, "bond_angles_degrees": [84.3, 96.2, 103.1, 103.7, 122.1, 133.0], "iao_charge": -0.81, "iao_charge_in_the_clean_stack": -0.8}, {"atom": "Hf9", "bonds_angstrom": {"O160": 2.007, "O163": 2.043, "O56": 2.045, "O113": 2.062, "O184": 2.083}, "iao_charge": 1.57, "iao_charge_in_the_clean_stack": 1.58}, {"atom": "O204", "bonds_angstrom": {"Hf12": 2.027, "Hf11": 2.131, "Hf13": 2.138}, "bond_angles_degrees": [102.0, 118.0, 133.9], "iao_charge": -0.77, "iao_charge_in_the_clean_stack": -0.78}, {"atom": "Hf11", "bonds_angstrom": {"O194": 2.05, "O181": 2.067, "O65": 2.074, "O84": 2.103, "O204": 2.131, "O163": 2.258}, "iao_charge": 1.58, "iao_charge_in_the_clean_stack": 1.6}], "new_bonds_angstrom": {"Hf12–O74": 2.75, "Hf12–O214": 2.07, "Hf14–O50": 2.32, "Hf15–O115": 2.22, "Hf15–O170": 2.2, "Hf16–O170": 2.11, "Hf22–O102": 1.98, "Hf29–O211": 2.37, "Hf35–O55": 2.15, "Hf39–O105": 2.37, "O62–W226": 2.6, "O85–W226": 2.28, "O115–W226": 2.33, "Si138–W226": 2.37, "O170–W226": 2.28, "O187–W226": 2.09, "O208–W226": 2.21}, "broken_bonds_angstrom": {"Hf5–O214": 3.67, "Hf7–O211": 3.05, "Hf9–O204": 3.21, "Hf11–O69": 3.15, "Hf12–O194": 3.65, "Hf15–O55": 3.43, "Hf20–O50": 2.98, "Hf28–O212": 3.04, "Hf35–O43": 3.34, "Si138–O170": 2.85}, "largest_move_of_a_host_atom_angstrom": {"within 5 Å": 1.78, "beyond": 1.06}, "localised_orbitals": [{"eV": 2.1, "spin": "both", "filling": 1.0, "share_on_the_near_atoms": 0.93, "largest_shares": {"Si138": 0.4, "W226": 0.22, "O60": 0.06, "O115": 0.06}}, {"eV": 4.11, "spin": "both", "filling": 1.0, "share_on_the_near_atoms": 0.94, "largest_shares": {"W226": 0.59}}, {"eV": 4.83, "spin": "both", "filling": 1.0, "share_on_the_near_atoms": 0.94, "largest_shares": {"W226": 0.61, "Si138": 0.09}}], "included_correction_for_periodic_images_eV": 0.39, "near_atoms_angstrom": {"W226": [0.55, 0.03, -0.17], "O115": [-1.24, 0.44, 1.27], "O208": [-0.11, -2.05, -0.49], "O187": [1.04, 1.36, 1.37], "O85": [-0.23, 2.15, -0.5], "O62": [-1.44, -0.35, -1.8], "O170": [1.8, -1.27, 1.22], "Hf15": [0.42, -0.23, 2.58], "Si150": [-1.63, -1.82, -1.01], "Si138": [2.34, -0.71, -1.52], "O102": [-0.46, -1.96, 2.21], "Hf31": [-0.83, 2.45, 1.63], "O216": [-2.68, -1.73, 0.17], "Si132": [-2.68, 0.74, -1.98], "Hf16": [0.99, -3.2, 0.91], "Si146": [-1.27, 3.18, -1.17], "O63": [2.74, 0.4, 2.74], "O213": [3.67, -1.39, -0.61], "Hf5": [3.98, -0.41, 1.27], "O54": [3.8, 1.72, 0.65], "O214": [2.99, -3.94, 1.11], "O183": [-5.15, 0.54, 1.65], "O218": [4.22, -1.4, 3.16], "Hf2": [-2.01, 2.29, 4.57], "Hf4": [4.66, -3.2, -0.32], "O212": [5.41, -2.01, 1.17], "O108": [-3.01, 0.55, 5.23], "Hf26": [-4.95, 2.41, 2.73], "O181": [2.75, -2.51, 5.12], "Hf13": [-5.09, -2.5, 3.1], "O202": [5.09, 1.16, 4.05], "O113": [-3.69, -3.76, 4.22], "O65": [2.46, -5.47, 3.38], "O211": [-4.1, 3.08, 4.65], "O84": [1.11, -4.43, 5.3], "Hf12": [4.1, -5.4, 2.09], "O204": [4.69, -4.18, 3.6], "Hf29": [-3.08, 5.15, 4.11], "O184": [-4.95, -1.74, 5.05], "O189": [4.03, -0.2, 6.32], "Hf11": [3.19, -4.53, 5.07], "Hf7": [-5.06, 0.36, 5.65], "O160": [-2.8, -2.8, 7.05], "Hf9": [-4.45, -3.46, 6.12], "O194": [4.08, 4.71, 5.63], "O224": [-4.29, -0.62, 7.32], "O219": [5.25, 1.92, 6.75], "Hf17": [-5.31, 3.82, 6.23], "O163": [4.65, -3.92, 6.69], "O56": [-4.18, -5.48, 5.92]}}, "higher_forms_without_the_electronic_search": {"r²SCAN": [{"eV_higher": 0.54, "net_spin_moment_mu_B": 0, "new_bonds_angstrom": {"Hf12–O74": 2.82, "Hf12–O214": 2.05, "Hf14–O50": 2.31, "Hf15–O115": 2.36, "Hf15–O170": 2.1, "Hf16–O170": 2.06, "Hf29–O211": 2.32, "Hf35–O55": 2.14, "Hf37–O186": 2.55, "Hf39–O105": 2.41, "O62–W226": 2.29, "O85–W226": 1.69, "O115–W226": 2.36, "Si138–W226": 2.72, "Si146–W226": 2.61, "O187–W226": 2.07}, "broken_bonds_angstrom": {"Hf5–O214": 3.73, "Hf7–O211": 3.1, "Hf9–O204": 3.24, "Hf11–O69": 3.15, "Hf12–O194": 3.6, "Hf15–O55": 3.58, "Hf20–O50": 2.99, "Hf28–O212": 3.18, "Hf31–O85": 4.1, "Hf35–O43": 3.36, "Hf37–O184": 3.42, "O85–Si146": 2.79, "Si138–O170": 3.14}}]}}], "to_add_to_HSE06's_formation_energies_eV": {"with Hf from amorphous HfO₂ that is in equilibrium with the element O": -10.39}, "charges_tried_and_not_held": {"r²SCAN": {"+4": "a hole lay in the stack's own filled states, wholly or in part", "+3": "a hole lay in the stack's own filled states, wholly or in part"}}, "agreement_of_the_functionals": {"formation_energies_of_one_sign": "6 of 7"}, "run_times": ["r²SCAN relaxation in our DFT code, 2 runs (225 atoms): 109 to 1,053 s each on 16 vCPUs (AMD EPYC, Intel Xeon 6975P-C).", "search of the defect's forms with the learned potential PET-MAD, 2 runs (225 atoms): 250 to 259 s each on 16 vCPUs (AMD EPYC, Intel Xeon).", "r²SCAN single point with a search for lower states in our DFT code (225 atoms): 203 s on 16 vCPUs (AMD EPYC).", "r²SCAN rough single points on the proposed forms in our DFT code, 4 runs (225 atoms): 158 to 297 s each on 16 vCPUs (AMD EPYC 9755, Intel Xeon Platinum 8488C).", "r²SCAN relaxation in our DFT code, 67 runs (225 atoms): 13 to 46 s each on one H100.", "relaxations with a learned potential, and not DFT, 12 runs (225 atoms): 11 to 31 s each on one shared H100.", "r²SCAN single point with a search for lower states in our DFT code, 7 runs (225 atoms): 15 to 56 s each on one H100.", "HSE06 relaxation in our DFT code (225 atoms): 633 s on 16 vCPUs (AMD EPYC).", "HSE06 single point with a search for lower states in our DFT code (225 atoms): 48 s on one H200.", "HSE06 relaxation in our DFT code, 19 runs (225 to 450 atoms): 22 to 218 s each on one H100.", "HSE06 single point with a search for lower states in our DFT code, 19 runs (225 atoms): 49 to 407 s each on one H100.", "HISS single point with a search for lower states in our DFT code, 7 runs (225 atoms): 68 to 187 s each on one H100.", "HISS single point with a search for lower states in our DFT code (225 atoms): 75 s on one H200.", "TASK single point with a search for lower states in our DFT code, 7 runs (225 atoms): 16 to 36 s each on one H100.", "TASK single point with a search for lower states in our DFT code (225 atoms): 191 s on 16 vCPUs (AMD EPYC)."]}